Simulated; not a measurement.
{"molecule": "W(C2Me2)(CO)5", "what": "How (2-butyne)pentacarbonyltungsten ionises, takes up an electron and breaks into ions, in the gas", "formula": "C9H6O5W", "ligands": {"C2Me2": "2-butyne", "CO": "carbonyl"}, "about": "Each species is calculated as one molecule in vacuum, in its lowest form found. Molecules are chosen to fill series, and some have never been made.", "series": ["The ions of W(CO)5L (L neutral), in the gas", "Ions by the loss of L from W(CO)5L (L neutral), in the gas", "Ions by the loss of CO from W(CO)5L (L neutral), in the gas"], "method": {"program": "PySCF 2.15.1, with density fitting. Our own code converges most of its orbitals, by direct minimisation, moves the atoms, and does some of its sums in a faster order.", "structures": "Relaxed in ωB97X-D3(BJ) and def2-TZVP (def2-SVP on C and H past 12 atoms), with core potentials beyond Kr, and with diffuse s and p functions for an anion. Differences of its forces gave the harmonic vibrations. Hirshfeld's charges and spins rest on spherical, spin-restricted Hartree–Fock atoms in their ground configurations, with fractional fillings.", "search": "A neutral's shapes, conformers and spins were searched with the learned potential OrbMol-v2, and then with DFT. Each ion was relaxed in its likely spins, first in def2-SVP, from the neutral's structure, from forms that the potential proposed and, with up to 8 atoms, from stretched and bent ones. It's the lowest form that any start reached, even if its bonds changed. Other isomers weren't searched for, and may lie lower.", "energies": "Differences of single points on those structures, with all electrons and scalar relativity (X2C), in x2c-TZVPPall with diffuse s, p and d functions (on H, x2c-TZVPall with a diffuse s). Each electronic state is the lowest found in ωB97X-D3(BJ), and the other methods start from it. Open shells are unrestricted, and so is a singlet where that was found to lower it. The main method is ωB97M-V, whose VV10 term is added after convergence, and B2GP-PLYP is a double hybrid. Each species has the spin that is lowest in ωB97M-V, unless all three other functionals put another lower. PBE0, and r²SCAN more so, tend to spread a hole or an extra electron too widely, which makes such ions too stable. An anion counts only if it holds its electron, in ωB97M-V and at its own structure, since the energy of one that doesn't depends on the basis.", "shared_terms": "Every method's value includes the same spin–orbit shift, from two-component X2C with Boettger's screening, in a split-valence basis, with 30% exact and 70% non-collinear Slater exchange, whose spin part is scaled where a transition metal's spin would otherwise change. In tests that scaling itself lowered a state by up to 0.14 eV (2% of an ionisation energy), and which states had it isn't recorded. The shift can also miss much of a degenerate level's lowering, which matters most in small radicals of heavy metals. Adiabatic values and thresholds are for 0 K, with the same unscaled zero-point energies. Vertical ones have none. An affinity is positive where the anion lies below the neutral.", "neutrals_whose_search_was_refined_in_PBE0-D3(BJ)_in_dft": ["W(C2Me2)(CO)5", "W(CO)5", "MeC≡CMe", "W(C2Me2)(CO)4", "CO"]}, "checks_against_measurements": ["On 24 measured vertical ionisation energies of transition metals' compounds (d⁰ and d¹⁰ halides and oxides, metallocenes and two carbonyls), ωB97M-V is off by a mean of 0.22 eV (2.3%), which passes the limit of 5% that was set beforehand, as do its trends. It had no case like this one, so this counts as unchecked.", "On 23 measured adiabatic ionisation energies of transition metals' compounds (small oxides, carbonyls, Cp compounds and three monofluorides), ωB97M-V is off by a mean of 0.22 eV (2.9%), which passes the limit of 5% that was set beforehand, as do its trends. It had no case like this one, so this counts as unchecked.", "On 36 measured adiabatic electron affinities of transition metals' compounds (mostly oxides and carbonyls, with only two halides), ωB97M-V is off by a mean of 0.20 eV (9.8%), which passes the limit of 12% that was set beforehand, as do its trends. It had no case like this one, so this counts as unchecked.", "On 14 measured vertical detachment energies (two thirds of them of metal halides' closed-shell anions), ωB97M-V is off by a mean of 0.13 eV (2.7%), but that is too few to judge. It gave no value for 1 more. Its mean signed error is -2.0%, and its largest is 0.22 eV. Its differences between related molecules are 17% off, and 5 of the 5 that are clearly not zero have the right sign. The other methods' mean errors are PBE0-D3(BJ) 11.1% on 14, r²SCAN-D4 15.0% on 14, B2GP-PLYP-D3(BJ) 5.4% on 14, CCSD(T) 1.2% on 14.", "On 16 measured thresholds of dissociative ionisation (of halomethanes, three hydrides and three carbonyls), ωB97M-V is off by a mean of 0.25 eV (2.1%), which passes the limit of 3% that was set beforehand, as do its trends. It had no case like this one, so this counts as unchecked.", "Vertical affinities and the other thresholds have no check of their own."], "check_of_the_search": "120 of these molecules, of up to 25 atoms, were drawn at random and calculated again from other starts, with twice the search. Of 63 main-group ones, 59 kept their ionisation energies and adiabatic affinity within 0.05 eV (about 0.5% of an ionisation energy), and in 1 a value changed by over 0.2 eV or only one search found the ion. Of 57 with a transition metal, 54 kept their ionisation energies and adiabatic affinity within 0.05 eV (about 0.5% of an ionisation energy), and in none a value changed by over 0.2 eV or only one search found the ion.", "check_in_a_second_code": "Psi4 1.11 repeated ωB97M-V's single points for 56 small molecules drawn at random, from its own first guess and with no search for the electronic state. Of 99 adiabatic ionisation energies and affinities, 88 agree within 0.02 eV (about 0.2% of an ionisation energy, or 1% of an affinity), and 9 differ by over 0.1 eV. In 8 of those Psi4's total energies are the higher, as they would be if it stopped in a higher state. The median difference is 0.3 meV. ", "doubts": ["Some of these results are doubtful; see the notes after them."], "ionisation": {"vertical_ionisation_energy": {"eV": {"ωB97M-V": 7.15, "PBE0-D3(BJ)": 7.37, "r²SCAN-D4": 7.39, "B2GP-PLYP-D3(BJ)": 7.43}, "agreement": "They agree on its sign, and span 0.28 eV (4% of ωB97M-V's).", "of_which_eV": {"spin–orbit": -0.01}}, "adiabatic_ionisation_energy": {"eV": {"ωB97M-V": 6.88, "PBE0-D3(BJ)": 7.14, "r²SCAN-D4": 7.26, "B2GP-PLYP-D3(BJ)": 7.21}, "agreement": "They agree on its sign, and span 0.38 eV (6% of ωB97M-V's).", "of_which_eV": {"zero-point": -0.01, "spin–orbit": 0.01}}, "the_ion's_relaxation_from_the_neutral's_structure_in_ωB97M-V_eV": -0.28, "the_orbital_that_is_emptied_in_ωB97M-V": {"percent_on": {"W 5d": 54, "C 2p": 25, "O 2p": 17}, "rms_radius_Å": 2.0, "without_that_electron_it_is_a": "doublet"}}, "attachment": {"adiabatic_electron_affinity": {"the_ion_is": "loosely held pieces", "eV": {"ωB97M-V": 0.77, "PBE0-D3(BJ)": 1.0, "r²SCAN-D4": 1.15, "B2GP-PLYP-D3(BJ)": 0.87}, "agreement": "They agree on its sign, and span 0.38 eV (49% of ωB97M-V's).", "of_which_eV": {"zero-point": 0.07, "spin–orbit": 0.0}}, "anion's_vertical_detachment_energy": {"the_ion_is": "loosely held pieces", "eV": {"ωB97M-V": 1.9, "PBE0-D3(BJ)": 2.03, "r²SCAN-D4": 2.03, "B2GP-PLYP-D3(BJ)": 1.87}, "agreement": "They agree on its sign, and span 0.16 eV (8% of ωB97M-V's).", "of_which_eV": {"spin–orbit": 0.0}}, "the_extra_electron's_orbital_in_the_relaxed_anion_in_ωB97M-V": {"percent_on": {"C 2p": 50, "O 2p": 21, "W 5d": 17, "beyond the free atoms' filled and partly filled shells": 7}, "rms_radius_Å": 2.3, "without_that_electron_it_is_a": "singlet"}, "notes": ["At the neutral's structure, W(C2Me2)(CO)5⁻ isn't bound in these calculations, so no vertical affinity is given.", "W(C2Me2)(CO)5⁻ has 2 stretched or broken W–C bonds (3.52 Å). Without the long bonds, its pieces are C5O5W (Hirshfeld charge -0.94) and C4H6 (Hirshfeld charge -0.06).", "A spectrum is unlikely to show the adiabatic value, since that form is so unlike the neutral, and a barrier may lie between them.", "In the search's def2-SVP, the lowest form with the neutral's bonds is a doublet 0.4 eV higher, which may not be a minimum.", "With its dipole of 3.7 D in ωB97M-V, the neutral may hold an electron very weakly at its own structure, farther out than these bases reach."]}, "breaking": {"a_threshold_is": "The least energy that an electron has to bring, for two parts at rest in their lowest forms. An ion can appear later than that, since no barrier or rate of breaking is calculated, and attachment happens only at the molecule's resonances, which aren't calculated either. A negative threshold means that the step gives out energy. To break a bond into neutrals or an ion pair, an electron usually has to excite the molecule first, which can take several eV more than the energy given. Only the breaks that are listed were calculated, and another, such as one within a ligand or the loss of H2 or HX, may need less.", "breaks": [{"parts": [{"species": "W(CO)5", "name": "pentacarbonyltungsten", "spins": {"W(CO)5": "singlet", "W(CO)5⁺": "doublet", "W(CO)5⁻": "doublet"}, "in_ωB97M-V_eV": {"adiabatic ionisation energy": 7.9, "adiabatic electron affinity": 2.07}}, {"species": "MeC≡CMe", "name": "2-butyne", "spins": {"MeC≡CMe": "singlet", "MeC≡CMe⁺": "doublet"}, "in_ωB97M-V_eV": {"adiabatic ionisation energy": 9.22}, "notes": ["No form of MeC≡CMe⁻ was found that holds its electron and lies less than 1 eV above MeC≡CMe, in ωB97X-D3(BJ) and without zero-point energy."]}], "thresholds": [{"bond dissociation energy at 0 K": "W(C2Me2)(CO)5 → W(CO)5 + MeC≡CMe", "eV": {"ωB97M-V": 1.39, "PBE0-D3(BJ)": 1.37, "r²SCAN-D4": 1.36, "B2GP-PLYP-D3(BJ)": 1.44}, "agreement": "They agree on its sign, and span 0.08 eV (6% of ωB97M-V's).", "of_which_eV": {"zero-point": -0.05, "spin–orbit": -0.01}}, {"dissociative ionisation": "e⁻ + W(C2Me2)(CO)5 → W(CO)5⁺ + MeC≡CMe + 2 e⁻", "eV": {"ωB97M-V": 9.29, "PBE0-D3(BJ)": 9.72, "r²SCAN-D4": 9.88, "B2GP-PLYP-D3(BJ)": 9.84}, "agreement": "They agree on its sign, and span 0.59 eV (6% of ωB97M-V's).", "of_which_eV": {"zero-point": -0.08, "spin–orbit": -0.05}, "dissociation_energy_of_W(C2Me2)(CO)5⁺_into_these_in_ωB97M-V_eV": 2.41}, {"dissociative ionisation": "e⁻ + W(C2Me2)(CO)5 → W(CO)5 + MeC≡CMe⁺ + 2 e⁻", "eV": {"ωB97M-V": 10.61, "PBE0-D3(BJ)": 10.49, "r²SCAN-D4": 10.34, "B2GP-PLYP-D3(BJ)": 10.8}, "agreement": "They agree on its sign, and span 0.46 eV (4% of ωB97M-V's).", "of_which_eV": {"zero-point": -0.16, "spin–orbit": -0.01}, "dissociation_energy_of_W(C2Me2)(CO)5⁺_into_these_in_ωB97M-V_eV": 3.74}, {"dissociative attachment": "e⁻ + W(C2Me2)(CO)5 → W(CO)5⁻ + MeC≡CMe", "eV": {"ωB97M-V": -0.68, "PBE0-D3(BJ)": -0.88, "r²SCAN-D4": -1.03, "B2GP-PLYP-D3(BJ)": -0.72}, "agreement": "They agree on its sign, and span 0.35 eV (51% of ωB97M-V's).", "of_which_eV": {"zero-point": -0.08, "spin–orbit": 0.0}, "dissociation_energy_of_W(C2Me2)(CO)5⁻_into_these_in_ωB97M-V_eV": 0.09}, {"ion pair": "e⁻ + W(C2Me2)(CO)5 → W(CO)5⁻ + MeC≡CMe⁺ + e⁻", "eV": {"ωB97M-V": 8.54, "PBE0-D3(BJ)": 8.23, "r²SCAN-D4": 7.95, "B2GP-PLYP-D3(BJ)": 8.64}, "agreement": "They agree on its sign, and span 0.69 eV (8% of ωB97M-V's).", "of_which_eV": {"zero-point": -0.19, "spin–orbit": 0.0}}]}, {"parts": [{"species": "W(C2Me2)(CO)4", "name": "(2-butyne)tetracarbonyltungsten", "spins": {"W(C2Me2)(CO)4": "singlet", "W(C2Me2)(CO)4⁺": "doublet", "W(C2Me2)(CO)4⁻": "doublet"}, "in_ωB97M-V_eV": {"adiabatic ionisation energy": 7.18, "adiabatic electron affinity": 0.84}}, {"species": "CO", "name": "carbon monoxide", "spins": {"CO": "singlet", "CO⁺": "doublet"}, "in_ωB97M-V_eV": {"adiabatic ionisation energy": 14.21}, "notes": ["No form of CO⁻ was found that holds its electron and lies less than 1 eV above CO, in ωB97X-D3(BJ) and without zero-point energy."]}], "thresholds": [{"bond dissociation energy at 0 K": "W(C2Me2)(CO)5 → W(C2Me2)(CO)4 + CO", "eV": {"ωB97M-V": 0.67, "PBE0-D3(BJ)": 0.87, "r²SCAN-D4": 0.96, "B2GP-PLYP-D3(BJ)": 0.91}, "agreement": "They agree on its sign, and span 0.29 eV (43% of ωB97M-V's).", "of_which_eV": {"zero-point": -0.09, "spin–orbit": 0.0}}, {"dissociative ionisation": "e⁻ + W(C2Me2)(CO)5 → W(C2Me2)(CO)4⁺ + CO + 2 e⁻", "eV": {"ωB97M-V": 7.84, "PBE0-D3(BJ)": 8.28, "r²SCAN-D4": 8.46, "B2GP-PLYP-D3(BJ)": 8.35}, "agreement": "They agree on its sign, and span 0.62 eV (8% of ωB97M-V's).", "of_which_eV": {"zero-point": -0.1, "spin–orbit": 0.0}, "dissociation_energy_of_W(C2Me2)(CO)5⁺_into_these_in_ωB97M-V_eV": 0.97}, {"dissociative ionisation": "e⁻ + W(C2Me2)(CO)5 → W(C2Me2)(CO)4 + CO⁺ + 2 e⁻", "eV": {"ωB97M-V": 14.88, "PBE0-D3(BJ)": 14.84, "r²SCAN-D4": 14.79, "B2GP-PLYP-D3(BJ)": 14.94}, "agreement": "They agree on its sign, and span 0.15 eV (1% of ωB97M-V's).", "of_which_eV": {"zero-point": -0.08, "spin–orbit": 0.0}, "dissociation_energy_of_W(C2Me2)(CO)5⁺_into_these_in_ωB97M-V_eV": 8.0}, {"dissociative attachment": "e⁻ + W(C2Me2)(CO)5 → W(C2Me2)(CO)4⁻ + CO", "eV": {"ωB97M-V": -0.17, "PBE0-D3(BJ)": -0.16, "r²SCAN-D4": -0.17, "B2GP-PLYP-D3(BJ)": 0.06}, "agreement": "They disagree on its sign, and span 0.23 eV (135% of ωB97M-V's).", "of_which_eV": {"zero-point": -0.16, "spin–orbit": -0.01}, "dissociation_energy_of_W(C2Me2)(CO)5⁻_into_these_in_ωB97M-V_eV": 0.6}, {"ion pair": "e⁻ + W(C2Me2)(CO)5 → W(C2Me2)(CO)4⁻ + CO⁺ + e⁻", "eV": {"ωB97M-V": 14.04, "PBE0-D3(BJ)": 13.82, "r²SCAN-D4": 13.66, "B2GP-PLYP-D3(BJ)": 14.08}, "agreement": "They agree on its sign, and span 0.42 eV (3% of ωB97M-V's).", "of_which_eV": {"zero-point": -0.15, "spin–orbit": -0.01}}]}], "notes": ["In ωB97M-V the lowest dissociative ionisation here is e⁻ + W(C2Me2)(CO)5 → W(C2Me2)(CO)4⁺ + CO + 2 e⁻, at 7.84 eV. It's the lowest in the other methods too.", "In ωB97M-V the lowest dissociative attachment here is e⁻ + W(C2Me2)(CO)5 → W(CO)5⁻ + MeC≡CMe, at -0.68 eV. It's the lowest in the other methods too."]}, "structures": [{"species": "W(C2Me2)(CO)5", "spin": "singlet", "in_ωB97X-D3(BJ)": {"parts": [{"part": "W", "count": 1, "Hirshfeld_charge_e": 0.04}, {"part": "C2Me2", "count": 1, "distances_Å": {"W–C": [2.342, 2.342]}, "Hirshfeld_charge_e": 0.06}, {"part": "CO", "count": 4, "distances_Å": {"W–C": 2.059}, "Hirshfeld_charge_e": 0.0}, {"part": "CO", "count": 1, "distances_Å": {"W–C": 2.021}, "Hirshfeld_charge_e": -0.07}], "angles_degrees": {"C–W–C": [85, 90, 93, 171, 174], "C–W–C2Me2": [87, 95, 180]}, "zero_point_energy_eV": 3.494, "atoms_Å": "W 0.000 0.000 0.000; C -1.200 2.826 -1.670; C -0.720 2.188 -0.423; C -0.421 2.163 0.792; C -0.264 2.749 2.143; H -2.096 2.316 -2.056; H -0.431 2.786 -2.457; H -1.453 3.881 -1.481; H -0.566 3.808 2.133; H -0.884 2.216 2.880; H 0.781 2.687 2.482; C -0.449 -0.118 -2.006; O -0.695 -0.193 -3.120; C -1.962 -0.446 0.473; O -3.049 -0.682 0.735; C 1.910 0.645 -0.456; O 2.962 1.011 -0.708; C 0.509 -1.949 -0.162; O 0.798 -3.058 -0.252; C 0.530 -0.198 1.980; O 0.827 -0.318 3.078"}}, {"species": "W(C2Me2)(CO)5⁺", "spin": "doublet", "⟨S²⟩_in_ωB97M-V": 0.75, "starts_relaxed": {"by the learned potential": 28, "by DFT": 3}, "in_ωB97X-D3(BJ)": {"parts": [{"part": "W", "count": 1, "Hirshfeld_charge_e": 0.18, "Hirshfeld_spin": 0.46}, {"part": "C2Me2", "count": 1, "distances_Å": {"W–C": [2.158, 2.158]}, "Hirshfeld_charge_e": 0.18, "Hirshfeld_spin": 0.2}, {"part": "CO", "count": 2, "distances_Å": {"W–C": 2.087}, "Hirshfeld_charge_e": 0.1, "Hirshfeld_spin": 0.0}, {"part": "CO", "count": 2, "distances_Å": {"W–C": 2.126}, "Hirshfeld_charge_e": 0.14, "Hirshfeld_spin": 0.08}, {"part": "CO", "count": 1, "distances_Å": {"W–C": 2.154}, "Hirshfeld_charge_e": 0.15, "Hirshfeld_spin": 0.17}], "angles_degrees": {"C–W–C": [86, 89, 90, 173, 179], "C–W–C2Me2": [90, 91, 94, 180]}, "zero_point_energy_eV": 3.482, "atoms_Å": "W 0.000 0.000 0.000; C -1.169 2.813 -1.592; C -0.671 2.001 -0.453; C -0.367 1.972 0.797; C -0.280 2.726 2.074; H -2.090 2.379 -2.010; H -0.424 2.850 -2.402; H -1.382 3.841 -1.262; H -0.610 3.765 1.925; H -0.913 2.263 2.846; H 0.752 2.736 2.455; C -0.466 -0.081 -2.033; O -0.730 -0.081 -3.133; C -1.990 -0.577 0.477; O -3.048 -0.878 0.731; C 1.999 0.540 -0.481; O 3.060 0.829 -0.738; C 0.539 -2.077 -0.179; O 0.822 -3.166 -0.270; C 0.531 -0.171 2.011; O 0.808 -0.221 3.107"}}, {"species": "W(C2Me2)(CO)5⁻", "spin": "doublet", "⟨S²⟩_in_ωB97M-V": 0.77, "spins_relaxed": ["doublet", "quartet"], "starts_relaxed": {"by the learned potential": 24, "by DFT": 5}, "in_ωB97X-D3(BJ)": {"parts": [{"part": "W", "count": 1, "Hirshfeld_charge_e": 0.0, "Hirshfeld_spin": 0.24}, {"part": "C2Me2", "count": 1, "distances_Å": {"W–C": [3.517, 3.519]}, "Hirshfeld_charge_e": -0.06, "Hirshfeld_spin": 0.09}, {"part": "CO", "count": 4, "distances_Å": {"W–C": 2.036}, "Hirshfeld_charge_e": -0.18, "Hirshfeld_spin": 0.18}, {"part": "CO", "count": 1, "distances_Å": {"W–C": 1.948}, "Hirshfeld_charge_e": -0.23, "Hirshfeld_spin": -0.07}], "angles_degrees": {"C–W–C": [89, 90, 96, 169], "C–W–C2Me2": [84, 85, 180]}, "zero_point_energy_eV": 3.424, "atoms_Å": "W 0.000 0.000 0.000; C -0.483 3.577 -1.727; C -0.752 3.424 -0.293; C -0.967 3.265 0.889; C -1.216 3.035 2.316; H -1.127 2.903 -2.312; H 0.562 3.316 -1.951; H -0.665 4.612 -2.058; H -1.544 3.959 2.818; H -1.994 2.268 2.450; H -0.303 2.672 2.811; C -1.161 0.040 -1.671; O -1.823 0.094 -2.626; C -1.664 -0.316 1.130; O -2.615 -0.464 1.782; C 1.563 0.700 -1.100; O 2.442 1.129 -1.729; C 0.486 -1.880 -0.152; O 0.777 -3.006 -0.244; C 1.064 0.343 1.701; O 1.656 0.566 2.677"}}], "notes_on_the_results": {"doubts": ["ωB97M-V lies 0.44 eV outside the other functionals' range for e⁻ + W(C2Me2)(CO)5 → W(C2Me2)(CO)4⁺ + CO + 2 e⁻ (and over 0.3 eV for 1 more threshold), so the main value is unsure. In smaller compounds of transition metals where it did so, CCSD(T) usually lay towards the others."]}, "run_times": ["ωB97X-D3(BJ) relaxations of a neutral species, with its vibrations, and its single points in four functionals and with spin–orbit coupling, and its ions at that structure, its Hartree–Fock orbitals and its dipole in small fields, in PySCF, 3 runs (11 to 21 atoms): 1,920 to 3,569 s each on 16 vCPUs (AMD EPYC, Intel Xeon).", "search over the ions' shapes, conformers and spins, with the learned potential OrbMol-v2, 4 runs (10 to 21 atoms): 36 to 184 s each on 4 vCPUs (AMD EPYC).", "ωB97X-D3(BJ) relaxations of a cation, with its vibrations, and its single points in four functionals and with spin–orbit coupling, in PySCF, 3 runs (11 to 21 atoms): 1,830 to 3,148 s each on 16 vCPUs (AMD EPYC).", "ωB97X-D3(BJ) relaxations of an anion, with its vibrations, and its single points in four functionals and with spin–orbit coupling, in PySCF, 3 runs (11 to 21 atoms): 1,757 to 5,800 s each on 16 vCPUs (AMD EPYC).", "ωB97X-D3(BJ) relaxations of a neutral species, with its vibrations, and its single points in four functionals and with spin–orbit coupling, and its ions at that structure, its Hartree–Fock orbitals and its dipole in small fields, in PySCF, 2 runs (2 to 10 atoms): 21 to 196 s each on 4 vCPUs (AMD EPYC).", "ωB97X-D3(BJ) relaxations of a cation, with its vibrations, and its single points in four functionals and with spin–orbit coupling, in PySCF, 2 runs (2 to 10 atoms): 26 to 349 s each on 4 vCPUs (AMD EPYC).", "ωB97X-D3(BJ) relaxations of an anion, in PySCF, 2 runs (2 to 10 atoms): 14 to 78 s each on 4 vCPUs (AMD EPYC)."]}